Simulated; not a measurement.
{"formula": "Li5InBr8", "space_group": "F-43m", "property": "band gap", "method": {"name": "HSE06, without phonons or spin–orbit coupling, but for the values that name the coupling", "program": "dft", "known_error": "In our tests on 31 oxides and halides of Zn, Cd, Ga, In, Ge, Sn or Sb, HSE06's gap was nearly always narrower than the measured one, by 0.55 eV on average."}, "notes": ["The change that spin–orbit coupling makes to the gap is from HSE06 made self-consistent with it."], "values": {"band_gap_eV": 2.7, "gap_type": "direct", "valence_top_at": "Γ", "conduction_bottom_at": "Γ", "least_direct_gap_eV": 2.7, "band_gap_with_spin_orbit_eV": 2.53, "least_direct_gap_with_spin_orbit_eV": 2.53}, "structure": {"cell": {"a": 11.162}, "sites": [["Li", "4a", 0, 0, 0], ["Li", "16e", 0.6422, 0.6422, 0.6422], ["In", "4c", 0.25, 0.25, 0.25], ["Br", "16e", 0.3814, 0.3814, 0.3814], ["Br", "16e", 0.8709, 0.8709, 0.8709]], "relaxed_in": "r²SCAN+rVV10", "starting_structure": "a calculated one from the Alexandria database"}, "ground_state": {"method": "r²SCAN+rVV10", "program": "dft", "energy_above_hull_meV_per_atom": 47, "band_gap_eV": 2.02, "magnetic_order": "none"}, "run_times": {"this_property": ["HSE06 single point with band energies (14 atoms, 3×3×3 k-mesh, bands at 3 k-points): 71 s on 16 vCPUs (Intel Xeon).", "r²SCAN+SOC single point with band energies (14 atoms, 16 k-points, with a search for the band edges over many further k-points): 8 s on 16 vCPUs (Intel Xeon).", "HSE06+SOC single point (14 atoms, 3×3×3 k-mesh): 1.9 min on 16 vCPUs (Intel Xeon).", "r²SCAN single point, 2 runs (14 atoms): 9 s (3×3×3 k-mesh) and 12 s (5×5×5 k-mesh) on 4 vCPUs (Intel Xeon).", "r²SCAN single point with band energies, 2 runs (14 atoms, 3×3×3 k-mesh): 6 s (bands at 2 k-points) and 14 s (bands at 20 k-points) on 4 vCPUs (Intel Xeon).", "Together these used 55 vCPU-minutes."]}}